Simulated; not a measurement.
{"formula": "Zr3Ni2PdAl3", "space_group": "P-62m", "property": "surface energy and work function", "of": {"face": "(0 0 0 1)", "terminations": ["Zr3Pd, with Ni2Al3 at 1.77 Å beneath it as cut", "Ni2Al3, with Zr3Pd at 1.77 Å beneath it as cut"]}, "method": {"name": "r²SCAN on a slab", "program": "dft", "known_error": "In our r²SCAN tests, work functions were 0.2 eV too low on average and up to 0.7 (37 faces of 16 crystals), and five elements' mean surface energies within 21% of measurement; compounds' are untested."}, "notes": ["The slab has no spin, so any moment that Ni would take up at the face is left out.", "The surface stress is rough: in our test on one face of a metal, it went from 0.8 to 1.9 N/m with the mesh and the thickness.", "The cut breaks 21.4 Zr–Al (2.88 to 3.08 Å), 14.3 Zr–Ni (2.74 Å), 7.1 Pd–Al (2.53 Å) and 7.1 Zr–Zr (3.53 Å) bonds per nm², for the two new faces together.", "The slab's two sides differ, so its energy and stress are their means, and any pair of numbers is in the order of the terminations.", "The slab is bare and stoichiometric. A learned potential (PET-OMat) chose its cut and starting positions, from which r²SCAN relaxed it, with its middle held. A reconstruction may have been missed, and no other thickness was tried."], "values": {"mean_surface_energy_J_per_m2": 2.06, "work_function_eV": [3.58, 4.29], "mean_tensile_surface_stress_averaged_over_directions_N_per_m": 2.3, "outer_atoms_move_out_from_slab_middle_A": [{"Zr": -0.13, "Pd": 0.14}, {"Ni": -0.19, "Al": 0.0}]}, "structure": {"cell": {"a": 6.969, "c": 3.534}, "sites": [["Zr", "3f", 0.4134, 0, 0], ["Ni", "2d", "1/3", "2/3", 0.5], ["Pd", "1a", 0, 0, 0], ["Al", "3g", 0.7393, 0, 0.5]], "relaxed_in": "r²SCAN", "starting_structure": "a calculated one from the Open Quantum Materials Database", "slab": {"atoms": 27, "thickness_A": 10.6, "surface_cell": {"a": 6.97, "b": 6.97, "gamma": 120.0}}}, "ground_state": {"method": "r²SCAN", "program": "dft", "energy_above_hull_meV_per_atom": 15, "magnetic_order": "none"}, "run_times": {"this_property": ["The learned potential PET-OMat, first guess at the structure, which DFT may not use (9 atoms): 10 s on 4 vCPUs (AMD EPYC).", "The learned potential PET-OMat, screening and relaxations of candidate slabs, 3 runs (at most 112 atoms): from 19 s (1 face) to 2.1 min (10 faces) on 16 vCPUs, summing to 3.5 min.", "r²SCAN relaxation in a fixed cell, 4 runs (cell with vacuum): from 18 s (27 atoms, 36 k-points, 5 steps) to 1.7 min (45 atoms, 25 k-points, 7 steps) on 16 vCPUs, summing to 4.8 min.", "r²SCAN single point, 5 runs: from 26 s (27 atoms, 64 k-points, cell with vacuum) to 2.9 min (54 atoms, 64 k-points, cell with vacuum) on 16 vCPUs, summing to 6.0 min.", "r²SCAN single point, 3 runs (9 atoms): from 27 s (1,216 k-points) to 1.7 min (1,408 k-points) on 4 vCPUs (Intel Xeon), summing to 3.8 min.", "Together these used 4.1 vCPU-hours.", "These runs were for 4 cuts of its faces together."]}}